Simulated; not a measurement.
{"formula": "YPd5Al2", "space_group": "I4/mmm", "property": "surface energy and work function", "of": {"face": "(1 0 3)", "terminations": ["half a plane of Al, with Pd at 0.55 Å beneath it as cut", "half a plane of Al, with Pd at 0.61 Å beneath it as cut"]}, "method": {"name": "r²SCAN on a slab", "program": "dft", "known_error": "In our r²SCAN tests, work functions were 0.2 eV too low on average and up to 0.7 (37 faces of 16 crystals), and five elements' mean surface energies within 21% of measurement; compounds' are untested."}, "notes": ["The surface stress is rough: in our test on one face of a metal, it went from 0.8 to 1.9 N/m with the mesh and the thickness.", "The cut leaves half of one plane on each side, and a face that ends in a whole plane can have very different values.", "The cut breaks 20.1 Pd–Pd (2.91 to 2.98 Å), 15.1 Pd–Al (2.55 to 2.61 Å), 15.1 Y–Pd (2.91 to 2.98 Å) and 5.0 Al–Al (2.91 Å) bonds per nm², for the two new faces together.", "The slab's two sides differ, so its energy and stress are their means, and any pair of numbers is in the order of the terminations.", "The slab is bare and stoichiometric. A learned potential (PET-OMat) chose its cut and starting positions, from which r²SCAN relaxed it, with its middle held. A reconstruction may have been missed, and no other thickness was tried."], "caution": "Some of these results are doubtful; see the notes after them.", "structure": {"cell": {"a": 4.111, "c": 14.871}, "sites": [["Y", "2a", 0, 0, 0], ["Pd", "2b", 0, 0, 0.5], ["Pd", "8g", 0, 0.5, 0.1448], ["Al", "4e", 0, 0, 0.2533]], "relaxed_in": "r²SCAN", "starting_structure": "a calculated one from the Materials Project", "slab": {"atoms": 64, "thickness_A": 12.7, "surface_cell": {"a": 8.22, "b": 9.88, "gamma": 102.0}}}, "values": {"mean_surface_energy_J_per_m2": 1.79, "work_function_eV": [3.69, 4.37], "mean_tensile_surface_stress_averaged_over_directions_N_per_m": 0.8, "outer_atoms_move_out_from_slab_middle_A": [{"Al": -0.68}, {"Al": -0.26}]}, "ground_state": {"method": "r²SCAN", "program": "dft", "energy_above_hull_meV_per_atom": 0, "magnetic_order": "none"}, "notes_on_the_results": {"notes": ["Relaxing forms new Pd–Al bonds of 2.49 Å in place of severed ones.", "It moves Al atoms by up to 1.5 Å, so the values are of a face that has rearranged, and may no longer end as it was cut.", "Another cut of this face gives 1.79 J/m², as the mean of its two sides."]}, "run_times": {"this_property": ["The learned potential PET-OMat, first guess at the structure, which DFT may not use (8 atoms): 14 s on 4 vCPUs (AMD EPYC).", "The learned potential PET-OMat, screening and relaxations of candidate slabs, 3 runs (at most 112 atoms): from 32 s (1 face) to 3.4 min (14 faces) on 16 vCPUs, summing to 4.6 min.", "r²SCAN relaxation in a fixed cell, 5 runs (cell with vacuum): from 10 s (16 atoms, 81 k-points, 4 steps) to 6.0 min (64 atoms, 20 k-points, 9 steps) on 16 vCPUs (AMD EPYC), summing to 9.3 min.", "r²SCAN single point, 4 runs: from 32 s (16 atoms, 196 k-points, cell with vacuum) to 2.1 min (8 atoms, 1,764 k-points) on 4 vCPUs (AMD EPYC), summing to 5.7 min.", "r²SCAN single point, 6 runs: from 54 s (16 atoms, 882 k-points) to 3.7 min (64 atoms, 42 k-points, cell with vacuum) on 16 vCPUs (AMD EPYC), summing to 11 min.", "Together these used 7.0 vCPU-hours.", "These runs were for 5 cuts of its faces together."]}}